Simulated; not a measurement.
{"formula": "Sc5Ni2Au", "space_group": "I4/mcm", "property": "orbital make-up of the electronic states", "method": {"name": "r²SCAN, with Löwdin's projections of the states", "program": "our DFT code", "known_error": "In our tests on 61 crystals, our DFT code and VASP agreed within 0.05 eV on a centre and 1 point on a share nine times in ten, but another choice of orbitals often changes a share by 10 to 60% of itself, and typically moves a centre by 0.1 eV, or by 0.3 for an early metal's d and 0.7 for a metal's p."}, "notes": ["Our DFT code projects the states on free atoms' orbitals, made orthogonal by Löwdin's method, and our own script averages over energy, so counts and shares are approximate.", "A shell's centre is the mean energy of the middle 80% of its filled states, over all its element's atoms, and its marks are the means around their 10% and 90% points. Its count includes its share of the bonds, so a formally empty shell has one too.", "Energies are from the Fermi level, and states are counted down to −12 eV, or −17 for Sc 3d. A shell may have gaps between its marks, so its centre is a mean and needn't be a level. Weight in a distant band can pull a mark far out, and the centre too.", "Densities of states are of both spins, and are converged to about 5%, except beside narrow peaks and in dips. Those at the Fermi level are averaged over about 0.1 eV, so beside a steep edge they take in its tail.", "The rest of the states lies in shells that aren't named, such as most elements' outer s, or in no orbital, as between the atoms. Most metals' empty p shells aren't projected on, so their neighbours' counts and shares take in part of that weight.", "The d shell of Sc is wide enough to take in part of the neighbours' states, so its weight in the filled states and at the Fermi level can be too high.", "These states are calculated without spin–orbit coupling, which would split Au 5d."], "caution": "The crystal's structure or ground state is in some doubt; see the notes after the results.", "structure": {"cell": {"a": 7.139, "c": 11.95}, "sites": [["Sc", "4c", 0, 0, 0], ["Sc", "16l", 0.161, 0.661, 0.1391], ["Ni", "8h", 0.3713, 0.8713, 0], ["Au", "4a", 0, 0, 0.25]], "relaxed_in": "r²SCAN", "starting_structure": "a calculated one from the Alexandria database"}, "values": {"filled_shells": {"Sc 3d": {"electrons_per_atom": 1.9, "centre_eV": -1.66, "lower_mark_eV": -4.2, "upper_mark_eV": -0.2}, "Ni 3d": {"electrons_per_atom": 8.9, "centre_eV": -2.3, "lower_mark_eV": -2.9, "upper_mark_eV": -1.6}, "Au 5d": {"electrons_per_atom": 9.6, "centre_eV": -5.24, "lower_mark_eV": -5.4, "upper_mark_eV": -4.9}}, "states_at_the_fermi_level_per_eV_per_atom": 0.91, "mean_states_per_eV_per_atom_in_ranges_from_the_fermi_level": {"−1.5 to 0 eV": 0.67, "−0.3 to 0 eV": 0.93, "0 to 0.3 eV": 1.15, "0 to 1.5 eV": 1.28}, "shares_at_the_fermi_level_percent": {"Sc 3d": 71, "Ni 3d": 8, "Au 5d": 1, "the rest": 20}, "states_at_the_fermi_level_per_eV_per_atom_of_its_element": {"Sc 3d": 1.03, "Ni 3d": 0.3, "Au 5d": 0.079}}, "ground_state": {"method": "r²SCAN", "program": "our DFT code", "energy_above_hull_meV_per_atom": 24, "magnetic_order": "ferromagnetic"}, "notes_on_the_results": {"notes": ["Within 1.5 eV of the Fermi level the density of states, per eV and atom and averaged over about 0.1 eV, is highest (1.89) at +1.15 eV. Within 1.5 eV of the Fermi level it is lowest (0.45) at −1.40 eV.", "The remaining notes are on the crystal's structure and ground state.", "DFT often gives a metal weak moments that the real one lacks, so this one's may not be real."]}, "run_times": {"this_property": ["Our DFT code, r²SCAN single point with density of states (16 atoms, 6×6×6 k-mesh, 11×11×11 k-mesh for the density of states, spin-polarised): 90 s on 16 vCPUs (AMD EPYC)."]}}